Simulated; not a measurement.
{"formula": "Ag", "space_group": "Fm-3m", "property": "plasma frequency and Fermi velocity", "method": {"name": "r²SCAN", "program": "The DFT code and BoltzTraP2 26.3.1", "known_error": "In our tests on 28 metals, its plasma frequencies missed the measured ones by 13% in the median and were mostly too high, most of all in the magnets Fe and FeSn, at 1.7 and 2.6 times the measured."}, "notes": ["BoltzTraP2 interpolated the bands from 364 irreducible k-points. The sums over the Fermi surface are at 300 K, without spin–orbit coupling. The plasma frequency is Drude's, unscreened. All electrons are taken to have one mean free path λ, which isn't calculated. Correlations that make electrons heavier are left out."], "structure": {"cell": {"a": 4.105}, "sites": [["Ag", "4a", 0, 0, 0]], "relaxed_in": "r²SCAN", "starting_structure": "a measured one from the Crystallography Open Database"}, "values": {"plasma_frequency_eV": 9.32, "rms_fermi_velocity_1e5_m_per_s": 15.0, "resistivity_times_mean_free_path_1e-16_ohm_m2": 8.54}, "measured": ["The measured plasma energy is 9.01 eV, from infrared optical properties (assessed by Ordal et al., Applied Optics, 1985).", "Measured: plasma energy 9.02 eV (Drude fit to optical data).", "Measured: plasma energy 9 eV (approximate, Drude plasma energy).", "Measured: plasma energy 8.9 eV (Drude fit to optical data)."], "ground_state": {"method": "r²SCAN", "program": "dft", "energy_above_hull_meV_per_atom": 0, "magnetic_order": "none"}, "run_times": {"this_property": ["r²SCAN single point with band energies, 3 runs (1 atom, 14×14×14 k-mesh): from 1 s (bands at 145 k-points) to 2 s (bands at 320 k-points) on 4 vCPUs (AMD EPYC), summing to 5 s.", "BoltzTraP2, band interpolation and Boltzmann transport, 2 runs (1 atom, 1 band): 5 s (145 irreducible k-points) and 6 s (364 irreducible k-points) on 4 vCPUs (Intel Xeon).", "Together these used 64 vCPU-seconds."]}}